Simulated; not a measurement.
{"formula": "SrO", "space_group": "Fm-3m", "property": "point defect", "of": {"defect": "C on O's site"}, "method": {"name": "HSE06 supercell at one k-point, with the atoms held where r²SCAN left them after a search in PBEsol, and corrected for its size", "program": "VASP 6.6.1, with our DFT code for the band gap and the permittivities, and pydefect 0.10.1 for the correction", "known_error": "Only two deep acceptors' levels were checked, which were 0.06 and 0.13 eV deeper than measured."}, "notes": ["The remaining notes are on the crystal's structure and ground state.", "The gap in r²SCAN is typically 20 to 30% too narrow, by our tests."], "caution": "Some of these results are doubtful; see the notes after them.", "structure": {"cell": {"a": 5.16}, "sites": [["Sr", "4a", 0, 0, 0], ["O", "4b", 0.5, 0.5, 0.5]], "relaxed_in": "r²SCAN", "starting_structure": "a measured one from the Crystallography Open Database"}, "values": {"host_band_gap_eV": 4.8, "stable_charges": [4, 0, -1, -2], "further_charges_may_be_stable": true, "transition_levels": [{"charges": "+4/0", "above_valence_band_eV": 2.08, "below_conduction_band_eV": 2.72}, {"charges": "0/-1", "above_valence_band_eV": 3.37, "below_conduction_band_eV": 1.42}, {"charges": "-1/-2", "above_valence_band_eV": 4.33, "below_conduction_band_eV": 0.47}]}, "ground_state": {"method": "r²SCAN", "program": "our DFT code", "energy_above_hull_meV_per_atom": 0, "magnetic_order": "none"}, "notes_on_the_results": {"notes": ["Charges from +4 to −2 were calculated, in a supercell of 54 atoms whose images lie 10.9 Å apart. There, at one mean-value k-point, away from Γ, VASP relaxed 23 defect structures with PBEsol, and then, with r²SCAN, the best at each charge that the defect held. A relaxation stops, often at its first step in the second functional, once it is predicted to gain under 4 meV more in the first or 8 meV in the second, and that gain is counted. One that runs out of steps may have up to 50 meV left. The size correction (after Kumagai and Oba) uses a static permittivity of 17.0.", "VASP then ran HSE06 on seven of the defect's structures and on the perfect cell, with the atoms held. Those are the states that were stable in r²SCAN or might become so, and the hybrid hasn't tested any other charge. The valence-band top is the perfect cell's highest level, moved by r²SCAN's step from its k-point to the true top, and the gap of 4.8 eV is HSE06's by our DFT code.", "As the Fermi level rises through the gap, the defect's charge goes from +4 to 0, then −1, then −2. (+4/0) lies 2.08 eV above the valence-band top and 2.72 eV below the conduction-band bottom. It takes more than one electron at once (negative U), and there the charge +3 lies 0.61 eV higher, +2 lies 0.62 eV higher and +1 lies 0.52 eV higher. (0/−1) lies 3.37 eV above the valence-band top and 1.42 eV below the conduction-band bottom. (−1/−2) lies 4.33 eV above the valence-band top and 0.47 eV below the conduction-band bottom.", "Counting from the valence-band top, the study from r²SCAN's energies, in the same gap, has (+4/0) at 1.93 eV; (0/−1) at 3.37 eV; (−1/−2) at 4.35 eV.", "At a charge of −2, it has 6 Sr at 2.57 Å, where O had 6 Sr at 2.58 Å. At a charge of −1, with one unpaired electron and 71% of the atoms' spin on one C, it has 6 Sr at 2.53 to 2.65 Å, where O had 6 Sr at 2.58 Å. At a charge of 0, with two unpaired electrons and 76% of the atoms' spin on one C, it has 6 Sr at 2.64 to 2.68 Å, where O had 6 Sr at 2.58 Å. At a charge of +4, it has 3 O at 1.47 Å and 3 Sr at 2.57 Å, where O had 6 Sr at 2.58 Å, and lies 2.4 Å off the site, and 3 O atoms have moved 0.7 Å off their sites.", "No charge more positive than +4 was calculated, though it may reach one, so a level may be missing. Each charge's spin was chosen in PBEsol, at a k-point that splits degenerate levels, so a higher one may be the true one. At a charge of +4 it has moved so far that it is really an interstitial beside a vacancy. Only the nearest neighbours are listed, so longer bonds may be left out.", "HSE06 often makes so wide a gap too narrow, by a few tenths of an eV or, in the widest, by over 2 eV, so levels may lie further from one edge or both than is given, and one just inside the true gap may be missed.", "The remaining notes are on the crystal's structure and ground state.", "Learned potentials relaxed some other structures of this formula and put them higher, and DFT didn't calculate them, so one may still be lower."]}, "run_times": {"this_property": ["Our DFT code, r²SCAN single point (2 atoms, 7×7×7 k-mesh): 2 s on 4 vCPUs (AMD EPYC).", "Our DFT code, HSE06 single point with band energies (2 atoms, 5×5×5 k-mesh, bands at 2 k-points): 4 s on 16 vCPUs (AMD EPYC).", "Our DFT code, r²SCAN single point with band energies (2 atoms, 8×8×8 k-mesh, bands at 4 k-points): 2 s on 4 vCPUs (AMD EPYC).", "Our DFT code, r²SCAN DFPT Γ-point phonons, permittivity and Born charges with their ground state (2 atoms, 7×7×7 k-mesh, 7×7×7 k-mesh for the density and further k-points of its own for the field's response): 7 s on 4 vCPUs (AMD EPYC).", "pydefect, finite-size charge corrections, 31 runs: 2 to 3 s each on 4 vCPUs, summing to 67 s.", "Its runs, timed or not, include those on the perfect crystal, and the semilocal search for the defect's structures."]}}